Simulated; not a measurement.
{"material": "amorphous Si₇₈La₂₂ oxynitride with 47% N", "nominal_atomic_percent": {"La": 8.69, "N": 28.43, "O": 32.05, "Si": 30.83}, "how_its_cells_were_made": "The learned potential PET-MAD-S 1.6 cooled 6 melts of about 101 atoms (starting temperature 3800 to 4100 K) at 84 to 90 K/ps, with its pressure corrected to DFT's, to 45% of their starting temperature, and then to 300 K in a few ps. VASP, in r²SCAN+rVV10 without spin, then relaxed each glass's atoms and volume at 0 K. Springs kept the hot anions from pairing. So fast a quench leaves more disorder than a real glass has, and the composition may really crystallise or unmix.", "cell": "Number 1 of 6. One cell's values scatter about the glass's.", "atoms_in_the_cell": {"La": 9, "N": 29, "O": 32, "Si": 31}, "structure": {"method": "A learned potential's quench, last relaxed in r²SCAN+rVV10 by our DFT code.", "cubic_cell_side_angstrom": 10.976, "positions_angstrom": {"La": [[7.03, 2.35, 8.86], [0.68, 9.99, 3.58], [9.46, 6.23, 6.94], [4.02, 9.15, 0.79], [4.45, 10.75, 8.52], [2.23, 4.64, 4.82], [10.54, 2.08, 6.67], [8.1, 5.58, 0.06], [5.97, 3.06, 2.8]], "N": [[2.43, 4.19, 7.9], [5.8, 0.82, 1.94], [5.15, 1.76, 7.27], [6.68, 0.24, 10.26], [6.51, 7.63, 3.94], [3.76, 5.13, 0.44], [1.2, 5.67, 9.98], [9.68, 8.77, 7.71], [5.78, 8.54, 9.91], [4.18, 7.25, 2.37], [10.09, 3.84, 2.77], [0.25, 1.34, 2.08], [9.26, 3.93, 5.38], [0.28, 8.58, 10.07], [8.65, 0.34, 6.47], [3.19, 6.31, 6.33], [7.47, 4.2, 7.15], [3.85, 4.29, 2.79], [4.81, 4.48, 7.77], [8.83, 6.13, 3.44], [9.9, 3.95, 0.05], [7.19, 10.55, 4.14], [3.26, 10.97, 6.45], [7.01, 9.49, 7.94], [2.66, 2.38, 0.79], [10.44, 6.46, 1.21], [0.83, 2.79, 9.47], [1.7, 0.38, 10.69], [6.66, 4.71, 4.46]], "O": [[3.89, 8.4, 4.85], [6.74, 4.79, 9.54], [1.37, 4.54, 1.7], [8.41, 8.68, 5.54], [2.54, 10.77, 2.23], [10.59, 9.93, 1.47], [0.79, 2.63, 4.51], [9.38, 6.79, 9.45], [9.54, 1.29, 4.11], [1.95, 8.71, 6.56], [8.56, 9.16, 10.26], [8.42, 0.59, 1.54], [7.02, 2.64, 0.48], [2.91, 9.31, 9.73], [6.26, 5.59, 2.04], [3.59, 6.53, 9.08], [0.6, 10.95, 5.77], [0.15, 5.59, 4.8], [3.42, 2.06, 9.07], [8.75, 8.61, 2.83], [0.19, 7.86, 3.44], [6.52, 6.71, 7.71], [10.05, 1.06, 10.65], [2.19, 7.36, 0.42], [4.55, 8.47, 7.38], [1.2, 10.61, 8.27], [7.24, 2.21, 4.95], [4.99, 9.6, 3.02], [10.77, 4.65, 7.78], [3.31, 2.71, 5.99], [9.29, 2.46, 8.73], [4.83, 1.03, 4.4]], "Si": [[2.16, 1.96, 10.12], [7.09, 6.04, 3.57], [8.14, 0.81, 4.95], [1.01, 4.4, 8.8], [8.49, 9.66, 6.94], [0.57, 7.08, 10.89], [10.74, 4.61, 1.35], [7.59, 3.79, 5.53], [10.19, 2.58, 10.07], [3.47, 5.53, 7.76], [5.93, 8.14, 8.24], [7.11, 9.66, 9.73], [3.87, 3.03, 7.65], [4.19, 1.27, 5.91], [4.52, 5.69, 1.93], [1.74, 10.33, 6.72], [9.7, 8.41, 9.32], [7.72, 8.89, 4.08], [6.36, 5.09, 7.97], [10.66, 2.32, 3.37], [7.01, 1.01, 0.78], [9.86, 7.35, 2.7], [3.38, 7.95, 6.31], [2.8, 6.13, 10.43], [9.99, 0.39, 1.16], [1.4, 9.9, 9.74], [4.88, 8.08, 3.63], [5.71, 0.03, 3.38], [1.81, 0.94, 1.36], [9.85, 4.84, 4.13], [2.86, 3.96, 1.4]]}}, "density": {"method": "The volume that VASP's r²SCAN+rVV10 gave after the learned potential's quench.", "known_error": "It was 4% from the measured density (root mean square) in 45 oxide glasses and dense films.", "g_per_cm3": 3.82}, "thermal_conductivity": {"method": "Calculated by the harmonic theory of Allen and Feldman, in r²SCAN+rVV10 without spin, by our plane-wave PAW DFT code. That relaxed the cell's atoms again at its volume, to 0.003 eV/Å, and found its force constants by perturbation theory, at 500 eV and Γ. They were interpolated to 4×4×4 wavevectors, with the long-ranged forces of the Born charges. A mode's diffusivity sums its couplings to the others by the heat flux, and we gave that sum's delta function a Gaussian's standard deviation of 1.5 meV, which is four spacings of the lower half of the modes. The modes have Bose–Einstein statistics, and the structure is frozen at every temperature. Anharmonicity, the long free paths of sound waves, any electrons' heat and a film's interfaces are left out.", "known_error": "It usually reads low, and it failed its check on films. For about 55 bulk oxide glasses at room temperature, it gave a median 0.8 of the measured value, and 0.65 to 1.1 for eight in ten. About a quarter of those were measured as diffusivities, which we multiplied by our own heat capacities. For 19 oxide and nitride films the median was 0.8 too, but that range was 0.5 to 1.6, and it predicted the changes between one laboratory's films no better than assuming none. In–Zn and In–Ga–Zn oxides read 0.45 to 0.75, and no oxide of Hf or Zr could be checked. Other temperatures are nearly unchecked, and the cold values can be much lower still, as Si₃N₄'s was at 100 K.", "at_300_k_w_per_m_k": 0.826, "along_x_y_and_z_at_300_k_w_per_m_k": [0.712, 0.934, 0.832], "by_temperature_w_per_m_k": {"100 K": 0.351, "150 K": 0.521, "200 K": 0.652, "250 K": 0.751, "300 K": 0.826, "400 K": 0.928, "500 K": 0.989, "600 K": 1.03}}, "dielectric_response": {"method": "Perturbation theory in r²SCAN+rVV10 by our DFT code, on a shifted 2×2×2 mesh, with the ions' part from the harmonic modes at Γ. One soft mode can dominate that part in a cell.", "known_error": "These weren't themselves checked against measurements. In 356 oxide cells both constants were a median 2% above those of a method in VASP, whose static constant erred by about 25% against measured oxides. That one was 1.6 to 1.8 times too high for five of nine films with much La or Zr, and only 0.4 to 0.6 of the four highest measured constants, those of Nb₂O₅, SrTa₂O₆, LaLuO₃ and a bismuth borate.", "electronic_dielectric_constant": 3.59, "static_dielectric_constant": 12.6, "mean_born_charges_e": {"La": 4.01, "N": -2.38, "O": -2.07, "Si": 3.2}}, "run_times": ["r²SCAN+rVV10 relaxation, perturbation theory with a field and Allen–Feldman sums in our DFT code (101 atoms): 565 s on 16 vCPUs (AMD EPYC)."]}